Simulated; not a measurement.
{"formula": "AgPt2Se4", "space_group": "P2/m", "property": "electric field gradients and quadrupole couplings", "method": {"name": "r²SCAN", "program": "dft", "known_error": "In our tests on 74 crystals, 83 quadrupole couplings of various elements lay typically 10% from the measured ones, and within 25% four times in five, though small ones can be far off."}, "notes": ["The gradients are for atoms at rest. Vzz is the tensor's principal value of largest size. A site's number counts its element's sites in the structure's order.", "Spin–orbit coupling is left out, which can move the gradients at and beside Pt. In our tests it moved some heavy elements' by next to nothing, and Bi's in Bi₂Se₃ by over half.", "The remaining notes are on the crystal's structure and ground state.", "r²SCAN puts Cu's and Ag's filled d levels too high, so such a compound's gap is typically 0.6 to 1.1 eV too narrow, and can close."], "caution": "Some of these results are doubtful; see the notes after them.", "values": {"sites": {"Ag": {"Vzz_1e21_V_per_m2": -8.25, "asymmetry": 0.39, "Vzz_axis": "towards a neighbouring Se"}, "Pt1": {"Vzz_1e21_V_per_m2": null}, "Pt2": {"Vzz_1e21_V_per_m2": null}, "Pt3": {"Vzz_1e21_V_per_m2": null}, "Se1": {"Vzz_1e21_V_per_m2": -26.6, "asymmetry": 0.1}, "Se2": {"Vzz_1e21_V_per_m2": -9.25, "asymmetry": 0.01}, "Se3": {"Vzz_1e21_V_per_m2": -13.5, "asymmetry": 0.38}}}, "structure": {"cell": {"a": 6.568, "b": 7.5, "c": 7.164, "beta": 117.54}, "sites": [["Ag", "2m", 0.2319, 0, 0.4165], ["Pt", "1b", 0, 0.5, 0], ["Pt", "1h", 0.5, 0.5, 0.5], ["Pt", "2j", 0.5, 0.2556, 0], ["Se", "2m", 0.2475, 0, 0.7858], ["Se", "2n", 0.2268, 0.5, 0.7938], ["Se", "4o", 0.3003, 0.2781, 0.2257]], "relaxed_in": "r²SCAN", "starting_structure": "a calculated one, made by putting other elements into a structure from the Materials Project or the Crystallography Open Database and relaxing it with the learned potential PET-OMat"}, "ground_state": {"method": "r²SCAN", "program": "dft", "energy_above_hull_meV_per_atom": 21, "magnetic_order": "none"}, "notes_on_the_results": {"notes": ["In 10²¹ V/m², Vzz comes out as −8.58 (asymmetry 0.23) at Pt1, +17.0 (asymmetry 0.22) at Pt2 and −4.73 (asymmetry 0.90) at Pt3. That isn't given as a value, since it's what is left of large parts that cancel, on which our codes have disagreed.", "By Löwdin's projections, Ag's d orbitals hold 9.86 electrons, and dxy + dx²−y² − (dxz + dyz)/2 − dz² is +0.01, with z along the axis of Vzz. These counts move charge from anions to cations, so they compare only between sites with like neighbours, and to about 0.03 electron. A positive imbalance makes Vzz more positive, but uneven p orbitals, which aren't counted, often outweigh it.", "Where the asymmetry is near 1, Vzz's sign and axis say little."]}, "run_times": {"this_property": ["r²SCAN single point with electric field gradients (14 atoms, 144 k-points): 18 s on 16 vCPUs (AMD EPYC).", "r²SCAN single point (14 atoms, 144 k-points): 19 s on 16 vCPUs (AMD EPYC).", "Together these used 9.9 vCPU-minutes."]}}